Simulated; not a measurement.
{"formula": "CsAg5Te3", "space_group": "P4_2/mnm", "property": "relaxed structure and ground state", "method": {"name": "revPBE+D3", "program": "dft", "in_general": "The crystal is relaxed with density functional theory in a plane-wave PAW code, using revPBE+D3, with spin. That is revPBE, a GGA functional, with the D3(BJ) correction for dispersion forces. DFT starts from a learned potential's guess (PET-MAD or PET-OMat) where that lies near the starting structure, and from the starting structure too where the guess goes far. A few collinear magnetic orders are tried wherever a moment survives, and the relaxation keeps the starting symmetry unless such an order lowers it. All this is at 0 K, for perfectly ordered crystals, without zero-point energy, spin–orbit coupling or a Hubbard U."}, "values": {"volume_Å3_per_atom": 25.89, "density_g_per_cm3": 7.52, "formation_energy_eV_per_atom": -0.205, "band_gap_eV": 0.0, "magnetic_order": "none"}, "structure": {"cell": {"a": 14.432, "c": 4.474}, "sites": [["Cs", "4f", 0.1116, 0.1116, 0], ["Ag", "4g", 0.1807, 0.8193, 0], ["Ag", "8i", 0.0118, 0.3965, 0], ["Ag", "8i", 0.2111, 0.4121, 0], ["Te", "4f", 0.4027, 0.4027, 0], ["Te", "8i", 0.1816, 0.6141, 0]], "relaxed_in": "revPBE+D3", "starting_structure": "a measured one from the Crystallography Open Database", "before_relaxation": {"space_group": "P4_2/mnm", "cell": {"a": 14.672, "c": 4.601}, "sites": [["Cs", "4f", 0.1133, 0.1133, 0], ["Ag", "4g", 0.1762, 0.8238, 0], ["Ag", "8i", 0.0177, 0.3955, 0], ["Ag", "8i", 0.2142, 0.4184, 0], ["Te", "4f", 0.4003, 0.4003, 0], ["Te", "8i", 0.1721, 0.6154, 0]]}}, "measured": ["Measured at an unlisted temperature: a = 14.672 Å and c = 4.601 Å (Li et al., Journal of Alloys and Compounds, 1995; COD 1509919). The relaxed volume is 5.9% smaller. In the measured cell, the relaxed fractional coordinates put every atom within 0.15 Å of its measured place."], "notes_on_the_results": {"notes": ["Relaxed CsAg₅Te₃: space group P4_2/mnm, 36 atoms in the primitive cell, 25.89 Å³ per atom, 7.52 g/cm³", "Neighbours: Cs has 8 Te (4 at 3.73 and 4 at 3.76 Å) [CsTe₈ cube]. Ag1 has 4 Te (2 at 2.81 and 2 at 2.96 Å) and 4 Ag at 3.04 Å [AgTe₄ tetrahedron, angles 90 to 115°]. Ag2 has 3 Te (1 at 2.79 and 2 at 2.91 Å) and 8 Ag at 2.88 to 3.09 Å. Ag3 has 4 Te (1 at 2.77, 1 at 2.95 and 2 at 2.96 Å) and 5 Ag (1 at 2.88, 2 at 3.04 and 2 at 3.08 Å) [AgTe₄ tetrahedron, angles 98 to 117°]. Te1 has 4 Ag (2 at 2.77 and 2 at 2.81 Å) and 4 Cs at 3.76 Å [TeAg₄Cs₄ square antiprism]. Te2 has 7 Ag at 2.79 to 2.96 Å and 2 Cs at 3.73 Å.", "Formation energy: −0.205 eV per atom, from bcc Cs (space group Im-3m), fcc Ag (space group Fm-3m) and trigonal Te (space group P3_121).", "Magnetism: no moments. No lower state came from starting with parallel spins.", "Band gap (revPBE+D3): none, or under 0.05 eV, as the valence and conduction bands touch or nearly do. They are at most 0.01 eV apart, and the search goes no further. The density of states at the Fermi level, averaged over about 0.1 eV, is 0.03 per eV per atom."]}, "run_times": {"this_calculation": ["The learned potential PET-MAD, first guess at the structure, which DFT may not use (36 atoms): 12 s on 4 vCPUs (AMD EPYC).", "revPBE+D3 single point, 2 runs (36 atoms): 39 s (40 k-points, light settings) and 1.8 min (12 k-points, spin-polarised) on 4 vCPUs (AMD EPYC).", "revPBE+D3 single point, 3 runs (36 atoms): from 23 s (40 k-points, spin-polarised, light settings) to 24 s (108 k-points) on 16 vCPUs (AMD EPYC), summing to 70 s.", "revPBE+D3 relaxation (36 atoms, 40 k-points, 6 steps): 45 s on 16 vCPUs (AMD EPYC).", "revPBE+D3 single point with band energies, 3 runs (36 atoms, 81 k-points): from 31 s (bands at 8 k-points) to 74 s (bands at 43 k-points) on 16 vCPUs, summing to 2.3 min.", "s-dftd3, D3 dispersion energies at several volumes (36 atoms): 2 s on 4 vCPUs (AMD EPYC).", "Together these used 79 vCPU-minutes."]}}